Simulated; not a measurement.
{"formula": "AgPb2HCl6", "space_group": "P2_1/c", "property": "Bader charges", "method": {"name": "r²SCAN+rVV10, with Bader's analysis of the density", "program": "our DFT code", "known_error": "In our tests on over 100 crystals, our DFT code's and VASP's mean charges of an element differed by 0.01 e in the median, and by about 0.3 e at most, in perchlorates, where our DFT code's match a calculation with all the electrons."}, "notes": ["Sites are numbered by element in the order of the structure's list, and are given only where an element's atoms differ by 0.05 e or more.", "A Bader charge is not an oxidation state: in a salt it's usually smaller, and in an alloy it also counts how the atoms share the space.", "Our own script averages the atoms' charges, and gives any maximum of the density on a bond between two like atoms of a non-metal or metalloid to those atoms.", "The values leave out spin–orbit coupling.", "The remaining notes are on the crystal's structure and ground state.", "r²SCAN+rVV10 puts Cu's and Ag's filled d levels too high, so such a compound's gap is typically 1 to 2 eV too narrow, and can close.", "With spin–orbit coupling a gap in r²SCAN+rVV10 is usually too narrow, so it needn't be nearer the real one than the gap without."], "caution": "The crystal's structure or ground state is in some doubt; see the notes after the results.", "values": {"mean_charges_e": {"Ag": 0.64, "Pb": 1.36, "H": 0.4, "Cl": -0.63}, "charges_of_unlike_sites_e": {"Cl1": -0.65, "Cl2": -0.65, "Cl3": -0.58}, "mean_basin_volumes_Å3": {"Ag": 22.0, "Pb": 22.5, "H": 2.4, "Cl": 26.4}}, "structure": {"cell": {"a": 7.58, "b": 4.569, "c": 14.528, "beta": 115.1}, "sites": [["Ag", "2a", 0, 0, 0], ["Pb", "4e", 0.2975, 0.1724, 0.8089], ["H", "2d", 0.5, 0, 0.5], ["Cl", "4e", 0.0764, 0.7769, 0.3632], ["Cl", "4e", 0.2987, 0.7016, 0.685], ["Cl", "4e", 0.4019, 0.2217, 0.5447]], "relaxed_in": "r²SCAN+rVV10", "starting_structure": "a calculated one from the Alexandria database"}, "ground_state": {"method": "r²SCAN+rVV10", "program": "our DFT code", "energy_above_hull_meV_per_atom": 43, "magnetic_order": "none"}, "notes_on_the_results": {"notes": ["The remaining notes are on the crystal's structure and ground state.", "The crystal's relaxation moved far from the starting structure."]}, "run_times": {"this_property": ["Our DFT code, r²SCAN+rVV10 single point with Bader charges (20 atoms, 80 k-points): 30 s on 16 vCPUs (Intel Xeon)."]}}